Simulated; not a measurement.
{"formula": "Nb2Fe3Ni", "space_group": "P6_3/mmc", "property": "electric field gradients and quadrupole couplings", "method": {"name": "r²SCAN", "program": "our DFT code", "known_error": "In our tests on 74 crystals, none a known magnet or with a U, 83 quadrupole couplings lay typically 10% from the measured ones, but small ones can be far off, and in four salts with nearly degenerate d orbitals Fe's Mössbauer splittings were mostly 1.6 to 3 times too large."}, "notes": ["The gradients are for atoms at rest. Vzz is the tensor's principal value of largest size. A coupling is the size of eQVzz/h, for the isotope's tabulated quadrupole moment Q (Stone, IAEA, INDC(NDS)-0833, 2021).", "The gradient at Ni is less sure than the known error says. In our repeats of gradients over 0.3 × 10²¹ V/m² that passed our other checks, our DFT code's and VASP's sizes differed by over a quarter at 17 of 48 sites of Ni and 12 of 44 of Ir, against 4% of all others.", "The gradients are those of the magnetic state, whose order, uneven filling of the orbitals or slight distortion can give a site a gradient or an asymmetry that the structure's symmetry forbids. Where it makes a site's atoms differ, the largest is given. An NQR line leaves out the hyperfine field of that order, which would split it.", "The remaining notes are on the crystal's structure and ground state.", "r²SCAN puts the magnetic metals Cr, Fe and Co too low in energy beside many of their compounds, so one that has been made can seem unstable, most of all where that element is among its competing phases.", "r²SCAN can give a metal moments that are too large, or that the real one lacks, and can choose the wrong order."], "caution": "Some of these results are doubtful; see the notes after them.", "structure": {"cell": {"a": 4.799, "c": 7.989}, "sites": [["Nb", "4f", "1/3", "2/3", 0.0588], ["Fe", "6h", 0.8311, 0.6622, 0.25], ["Ni", "2a", 0, 0, 0]], "relaxed_in": "r²SCAN", "starting_structure": "a calculated one from the Alexandria database"}, "values": {"sites": {"Nb": {"Vzz_1e21_V_per_m2": 1.62, "asymmetry": 0.0, "Vzz_axis": "along c (towards a neighbouring Nb)", "isotope": "93Nb", "quadrupole_coupling_size_MHz": 12.6, "highest_NQR_line_MHz": 2.09}, "Fe": {"Vzz_1e21_V_per_m2": -4.02, "asymmetry": 0.46}, "Ni": {"Vzz_1e21_V_per_m2": 0.86, "asymmetry": 0.0, "isotope": "61Ni", "quadrupole_coupling_size_MHz": 3.38, "highest_NQR_line_MHz": 1.69}}}, "ground_state": {"method": "r²SCAN", "program": "our DFT code", "energy_above_hull_meV_per_atom": 15, "magnetic_order": "antiferromagnetic"}, "notes_on_the_results": {"notes": ["By Löwdin's projections, Nb's d orbitals hold 4.47 electrons, and dxy + dx²−y² − (dxz + dyz)/2 − dz² is +0.02, with z along the axis of Vzz. These counts move charge from anions to cations, so they compare only between sites with like neighbours, and to about 0.03 electron. A positive imbalance makes Vzz more positive, but uneven p orbitals, which aren't counted, often outweigh it.", "At Fe and Ni, a coarser mesh of k-points may change the gradient by up to a quarter, or by 0.04 × 10²¹ V/m² where it is small."]}, "run_times": {"this_property": ["Our DFT code, r²SCAN single point with electric field gradients, 2 runs (12 atoms, spin-polarised): 55 s (847 k-points) and 58 s (1,352 k-points) on 16 vCPUs (AMD EPYC).", "Our DFT code, r²SCAN single point (12 atoms, 847 k-points, spin-polarised): 82 s on 16 vCPUs (Intel Xeon).", "Together these used 52 vCPU-minutes."]}}